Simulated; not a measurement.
{"formula": "Ba3SrTi4O12", "space_group": "I4mm", "property": "barrier to an ion's migration", "of": {"ion": "Ba", "charge": 2, "mechanism": "vacancy", "path": "the easiest"}, "method": {"name": "HSE06 in a supercell, on paths from nudged elastic bands in the learned potential PET-MAD", "program": "The DFT code, with UPET 0.3.1 and ASE 3.30 for the paths"}, "notes": ["The barrier is the least energy, above the lowest form of one isolated vacancy, at which the hops that were found join into an endless path. The energy to make the vacancy, its binding to other defects, and zero-point motion are left out.", "The supercell has 80 atoms and repeats every 11.2 Å, with the crystal's lattice held. The vacancy is made by removing Ba²⁺, against a uniform background charge, so no polaron goes with it. The lattice is r²SCAN's, and HSE06's own could give another barrier. The potential has no notion of charge, so its own energies may be those of another charge.", "The potential's own values and the size corrections come from structures that the learned potential PET-MAD relaxed and DFT didn't. The potential was trained on r²SCAN, and has no notion of charge.", "Each energy has its own size correction, for the strain between the defect and its periodic copies, which the potential finds in a cell of 320 atoms. By a sum over point charges, the charge's interaction with its copies makes the barrier too high by about 0.8 eV divided by the static permittivity, which wasn't calculated.", "HSE06 samples the supercell's whole zone with one special k-point.", "An element's sites are numbered in the order in which the structure lists them.", "Fixed settings of the search for hops, unless a run says otherwise: BFGS relaxes the defect's forms to 0.015 eV/Å or for 150 steps, whichever comes first. A band starts with 5 to 9 images between its ends, and has springs of 1 eV/Å² and the improved tangent. FIRE moves it to 0.3 eV/Å or for 25 steps, and then, with its top image climbing and looser limits for the others, to 0.04 eV/Å or for 80 steps. A band that passes a resting place is split there. A top image that hasn't settled is then moved on its own, by BFGS. A hop is given up if its ends relax to other places, if over 0.12 eV/Å is left on its top image, or if an atom jumps over 2.2 Å between images. In a larger cell BFGS relaxes each form and saddle to 0.01 eV/Å or for 110 steps, with a saddle kept from moving along its band. Any band still running 120 minutes into the search is stopped, and so is any relaxation at 180 minutes.", "Fixed settings of DFT's correction of a hop: it takes up to 10 quasi-Newton steps, which start from the potential's force constants and move no atom over 0.2 Å. They end once the next is predicted to change the energy by under 0.02 eV, or 0.06 after the last that is allowed, and that change is added. A saddle whose first forces reach 0.15 eV/Å (rms) is also tested by a step off it, if any step is left. HSE06 takes its own such steps after the semilocal functional's, from that one's geometry and force constants wherever it has settled the cell.", "The remaining notes are on the crystal's structure and ground state.", "The gap in r²SCAN is typically 20 to 30% too narrow, by our tests."], "caution": "Some of these results are doubtful; see the notes after them.", "structure": {"cell": {"a": 7.912, "c": 8.123}, "sites": [["Ba", "2a", 0, 0, 0], ["Ba", "4b", 0, 0.5, 0.0006], ["Sr", "2a", 0, 0, 0.5089], ["Ti", "8c", 0.2492, 0.2492, 0.2591], ["O", "8c", 0.2466, 0.2466, 0.4848], ["O", "8d", 0.2476, 0, 0.7399], ["O", "8d", 0.2492, 0, 0.2408]], "relaxed_in": "r²SCAN", "starting_structure": "an ordered model of a disordered alloy, made by putting other elements into a structure from the Materials Project or the Crystallography Open Database and relaxing it with the learned potential PET-OMat"}, "values": {"barrier_eV": 4.18, "path_crosses_the_crystal": "in the ab plane", "hops_calculated_in_DFT": [{"between": "Ba1 and Ba2", "length_Å": 3.96, "direction": "along a", "saddle_above_the_lowest_form_eV": 4.18}], "energy_above_the_lowest_form_eV": {"Ba1": 0.0, "Ba2": 0.03}, "neighbours_of_the_moving_ion": {"at_the_limiting_saddle": "4 O at 2.36 to 2.49 Å and 4 Ti at 2.97 to 3.14 Å", "nearest_other_atom_there": "O at 3.17 Å", "nearest_O_there_had_they_not_moved": "1.77 to 2.30 Å", "nearest_O_when_it_is_on_its_lattice_site": "12 at 2.78 to 2.91 Å"}, "size_correction_in_the_barrier_eV": -0.27, "by_the_learned_potential_alone": {"barrier_eV": 4.48, "energies_along_the_limiting_hop_without_size_correction_eV": [0.0, 0.65, 2.25, 3.97, 4.75, 3.94, 2.21, 0.69, 0.02], "limiting_hop_bows_by_Å": 0.2}}, "ground_state": {"method": "r²SCAN", "program": "dft", "energy_above_hull_meV_per_atom": 6, "magnetic_order": "none"}, "notes_on_the_results": {"notes": ["In PET-MAD the perfect supercell is slightly unstable: relaxed from small random shifts, its atoms end up to 0.07 Å from their sites, and its energy falls by 0.8 meV per atom, or 0.06 eV in all. The hops are those of the distorted supercell, with one of each kind standing for the rest.", "As the potential relaxes it, without DFT, the vacancy is lowest at Ba1. It is 0.02 eV higher at Ba2.", "For comparison, r²SCAN by the DFT code puts the limiting saddle 4.46 eV above the same form of the vacancy, with the same correction for the cell's size, where HSE06 has 4.18.", "On the vacancy as r²SCAN had relaxed it, HSE06 found forces of 0.15 eV/Å (rms), and took 1 step, which moved atoms by up to 0.02 Å. On the saddle as r²SCAN had relaxed it, HSE06 found forces of 0.17 eV/Å (rms), and took 1 step, which moved atoms by up to 0.03 Å.", "The potential's own barrier is rough, as any over 3 eV is, since a potential learns few cells that are so squeezed.", "In the supercell the potential has 4.75 eV for the saddle that limits its own easiest path, and on the same structures, with no atom moved, a second potential, PET-OMat, has 4.72 eV.", "The search follows a limited number of forms and hops, and can miss a lower path. Of 5 candidate hops, 1 was followed to a saddle."]}, "run_times": {"this_property": ["HSE06 single point, 8 runs: from 19 s (20 atoms, 3×3×3 k-mesh) to 55 s (79 atoms, 1 k-point, charged cell) on 16 vCPUs (AMD EPYC), summing to 6.2 min.", "r²SCAN single point, 7 runs: from 10 s (20 atoms, 3×3×3 k-mesh) to 26 s (79 atoms, 1 k-point, charged cell) on 4 vCPUs (AMD EPYC), summing to 2.4 min.", "The learned potential PET-MAD, relaxations and nudged elastic bands for a vacancy's hops (79 atoms, at least 1 path, minima and saddles relaxed again with 319 atoms): 4.2 min on 16 vCPUs (AMD EPYC).", "The learned potential PET-MAD, finite-difference Hessian to precondition DFT's steps, 3 runs (79 atoms): 75 s to 2.4 min each on 4 vCPUs, summing to 4.9 min.", "Together these used 3.2 vCPU-hours."]}}